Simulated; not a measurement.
{"formula": "V4GeC2", "space_group": "R-3m", "property": "plasma frequency and Fermi velocity", "method": {"name": "r²SCAN", "program": "The DFT code and BoltzTraP2 26.3.1", "known_error": "In our tests on 28 metals, its plasma frequencies missed the measured ones by 13% in the median and were mostly too high, most of all in the magnets Fe and FeSn, at 1.7 and 2.6 times the measured."}, "notes": ["BoltzTraP2 interpolated the bands from 266 irreducible k-points. The sums over the Fermi surface are at 300 K, without spin–orbit coupling. The plasma frequency is Drude's, unscreened. All electrons are taken to have one mean free path λ, which isn't calculated. Correlations that make electrons heavier are left out.", "These are the figures of the magnetic order that is given, and can change much with that order.", "The remaining notes are on the crystal's structure and ground state.", "r²SCAN can give a metal moments that are too large, or that the real one lacks, and can choose the wrong order."], "caution": "The crystal's structure or ground state is in some doubt; see the notes after the results.", "structure": {"cell": {"a": 2.917, "c": 32.653}, "sites": [["V", "6c", 0, 0, 0.1325], ["V", "6c", 0, 0, 0.2691], ["Ge", "3a", 0, 0, 0], ["C", "6c", 0, 0, 0.4317]], "relaxed_in": "r²SCAN", "starting_structure": "a calculated one from the Alexandria database"}, "values": {"plasma_frequency_eV": 3.4, "rms_fermi_velocity_1e5_m_per_s": 2.86, "resistivity_times_mean_free_path_1e-16_ohm_m2": 14.3, "lowest_plasma_frequency_eV": 3.06, "highest_plasma_frequency_eV": 3.56, "resistivity_times_mean_free_path_along_best_axis_1e-16_ohm_m2": 12.5, "resistivity_times_mean_free_path_along_worst_axis_1e-16_ohm_m2": 20.0, "spin_polarisation_of_current_percent": -15}, "ground_state": {"method": "r²SCAN", "program": "dft", "energy_above_hull_meV_per_atom": 96, "magnetic_order": "ferromagnetic", "kind_of_order_is_decided_in_this_method": false}, "notes_on_the_results": {"notes": ["The plasma frequency is 3.56 eV in the ab plane and 3.06 along c, with a root mean square of 3.40.", "The resistivity times λ is 12.5 × 10⁻¹⁶ Ω m² in the ab plane and 20.0 along c, with a harmonic mean of 14.3.", "The mean plasma frequency is 2.22 eV for the majority spin and 2.57 eV for the minority spin, which add in squares. In these sums the two spins have 0.33 and 0.29 states per eV and atom, with root-mean-square velocities of 2.56 and 3.17 × 10⁵ m/s. With one relaxation time, the current's spin polarisation is 15%, in favour of the minority spin.", "The remaining notes are on the crystal's structure and ground state.", "The magnetic order is undecided, since the lowest states are too close to rank with confidence."]}, "run_times": {"this_property": ["r²SCAN single point with band energies, 3 runs (7 atoms, 1,568 k-points, spin-polarised): from 16 s (bands at 266 k-points) to 31 s (bands at 320 k-points) on 16 vCPUs (Intel Xeon), summing to 67 s.", "BoltzTraP2, band interpolation and Boltzmann transport, 2 runs (7 atoms, 13 bands): 10 s (111 irreducible k-points) and 10 s (266 irreducible k-points) on 4 vCPUs (AMD EPYC).", "Together these used 19 vCPU-minutes."]}}